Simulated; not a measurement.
{"formula": "CaAu6Al3", "space_group": "P1", "property": "plasma frequency and Fermi velocity", "method": {"name": "r²SCAN", "program": "The DFT code and BoltzTraP2 26.3.1", "known_error": "In our tests on 28 metals, its plasma frequencies missed the measured ones by 13% in the median and were mostly too high, most of all in the magnets Fe and FeSn, at 1.7 and 2.6 times the measured."}, "notes": ["BoltzTraP2 interpolated the bands from 4600 irreducible k-points. The sums over the Fermi surface are at 300 K, without spin–orbit coupling. The plasma frequency is Drude's, unscreened. All electrons are taken to have one mean free path λ, which isn't calculated. Correlations that make electrons heavier are left out."], "structure": {"cell": {"a": 6.136, "b": 6.138, "c": 6.107, "alpha": 106.02, "beta": 104.05, "gamma": 110.28}, "sites": [["Ca", "1a", 0, 0, 0], ["Au", "1a", 0.0323, 0.1431, 0.5341], ["Au", "1a", 0.4464, 0.6783, 0.6825], ["Au", "1a", 0.4842, 0.3488, 0.9517], ["Au", "1a", 0.5269, 0.0033, 0.1726], ["Au", "1a", 0.7646, 0.4338, 0.6397], ["Au", "1a", 0.975, 0.4988, 0.2759], ["Al", "1a", 0.1832, 0.5547, 0.9724], ["Al", "1a", 0.3527, 0.9738, 0.5126], ["Al", "1a", 0.6689, 0.7064, 0.379]], "relaxed_in": "r²SCAN", "starting_structure": "a calculated one from the Alexandria database"}, "values": {"plasma_frequency_eV": 4.35, "rms_fermi_velocity_1e5_m_per_s": 6.4, "resistivity_times_mean_free_path_1e-16_ohm_m2": 17.8, "lowest_plasma_frequency_eV": 4.16, "highest_plasma_frequency_eV": 4.62, "resistivity_times_mean_free_path_along_best_axis_1e-16_ohm_m2": 16.9, "resistivity_times_mean_free_path_along_worst_axis_1e-16_ohm_m2": 18.8}, "ground_state": {"method": "r²SCAN", "program": "dft", "energy_above_hull_meV_per_atom": 84, "magnetic_order": "none"}, "notes_on_the_results": {"notes": ["The plasma frequency is 4.62 eV at 11° from [1−1−1], 4.25 at 19° from [01−1] and 4.16 at 22° from [111], with a root mean square of 4.35. On their own k-mesh, these sums have 0.34 states per eV and atom at the Fermi level.", "The resistivity times λ is 16.9 × 10⁻¹⁶ Ω m² at 20° from a, 17.9 at 18° from [111] and 18.8 at 19° from b, with a harmonic mean of 17.8."]}, "run_times": {"this_property": ["r²SCAN single point with band energies, 11 runs (10 atoms, 294 k-points): from 23 s (bands at 226 k-points) to 60 s (bands at 1,150 k-points) on 16 vCPUs, summing to 7.5 min.", "BoltzTraP2, band interpolation and Boltzmann transport, 3 runs (10 atoms): from 6 s (5 bands, 226 irreducible k-points) to 16 s (6 bands, 1,658 irreducible k-points) on 4 vCPUs (Intel Xeon), summing to 30 s.", "BoltzTraP2, band interpolation and Boltzmann transport (10 atoms, 6 bands, 4,600 irreducible k-points): 42 s on 32 vCPUs (AMD EPYC).", "Together these used 2.4 vCPU-hours."]}}